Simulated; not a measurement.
{"formula": "MgInVCl6", "space_group": "C2", "property": "magnetic ground state among collinear orders", "method": {"name": "r²SCAN+U+rVV10 (U = 1 eV on V)", "program": "dft", "known_error": "On oxides and halides with a U in our tests, it told rightly whether a magnet has a net moment or is an antiferromagnet in 158 of 184, missed measured ordered moments by 0.3 μB on average, and gave an order to 10 of 11 that really have none. Its competing phases and elements may have used any of our builds. Put on one zero, their energies agreed within 0.13 meV per atom in nine of ten, but about one magnetic run in fifty ended in another state."}, "notes": ["The moments are spins alone, and a site's is that within a sphere whose radius is about 0.4 of its atom's shortest bond.", "In our tests on five chlorides and bromides, the gap in r²SCAN with a U was up to 1.5 eV too narrow.", "With a U, an order of the d orbitals can distort a crystal far more than it really does."], "caution": "Some of these results are doubtful; see the notes after them.", "values": {"magnetic_order": "ferromagnetic", "kind_of_order_is_decided_in_this_method": false, "net_moment_μB_per_formula_unit": 2.0, "magnetisation_T": 0.099, "site_moments_μB": {"V": 1.77}, "list_of_orders": [{"order": "parallel spins", "energy_meV_per_magnetic_atom": 0}, {"order": "spins opposed in all of the V–V pairs at 6.35 Å and all at 6.76 Å", "energy_meV_per_magnetic_atom": 0.5}, {"order": "spins opposed in half of the V–V pairs at 6.35 Å and none at 6.76 Å", "energy_meV_per_magnetic_atom": 0.6}, {"order": "spins opposed in none of the V–V pairs at 6.35 Å and all at 6.76 Å", "energy_meV_per_magnetic_atom": 0.7}]}, "structure": {"cell": {"a": 6.367, "b": 10.983, "c": 6.761, "beta": 90.81}, "sites": [["Mg", "2a", 0, 0, 0], ["In", "2b", 0, 0.3315, 0.5], ["V", "2a", 0, 0.6644, 0], ["Cl", "4c", 0.1247, 0.8274, 0.2082], ["Cl", "4c", 0.1798, 0.5227, 0.2069], ["Cl", "4c", 0.1943, 0.1507, 0.2057]], "relaxed_in": "r²SCAN+U+rVV10 (U = 1 eV on V)", "starting_structure": "a calculated one from the Alexandria database"}, "ground_state": {"method": "r²SCAN+U+rVV10", "program": "dft", "energy_above_hull_meV_per_atom": 97}, "notes_on_the_results": {"notes": ["By their coarse meshes of k-points, the list's energies can be several meV off.", "The lowest orders that were compared lie within 1 meV per magnetic atom of each other, so in this method the crystal would order only below about 10 K, if at all, unless other pairs of spins couple more strongly.", "The crystal's relaxation began in space group P312 with 9 atoms in the primitive cell, and didn't keep that symmetry.", "The magnetic order is undecided, since the lowest states are too close to rank with confidence. One of them has opposed spins and no net moment, and the values are for another.", "This is the lowest state found from seven collinear starts. The list's distances and energies, per V, are from rougher runs with fewer k-points, on the structure relaxed from parallel spins. With the full k-points, and relaxed only where that promised a gain, the best other state lies 0.5 meV per V higher. The gap depends on the order: in r²SCAN+U+rVV10 and on the same k-points, another state, with opposed spins and no net moment, has a gap that is 0.09 eV wider. The list leaves out further states, from +0.7 up.", "The electrons with a U may settle in several states, and this is the lowest that a search found in this cell. The orbitals with a U have less symmetry than the starting structure, and the atoms were free to follow. A run that starts from free atoms' orbitals, with high parallel spins, ends instead in a metal. That lies 33 meV per atom above the lowest state that a search of the orbitals finds, with both on a starting guess that a learned potential had relaxed and DFT hadn't."]}}